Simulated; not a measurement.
{"formula": "Cs2CuMoS4", "space_group": "Fddd", "property": "magnetic ordering temperature, exchange couplings and magnons", "method": {"name": "r²SCAN+rVV10 fit to collinear orders' energies, with a classical Monte Carlo", "program": "The DFT code and UppASD 6.0.2", "known_error": "On insulators in our tests, it came within a quarter of the measured ordering temperature for 8 of 17, and was mostly too high."}, "notes": ["These values belong to the calculated collinear order, which may well not be the real one, and another order would have others.", "The couplings are from the energies of collinear orders, with the relaxed crystal held. 11 runs were made, in cells of up to 32 atoms. The k-meshes have 20 to 40 points.", "The model leaves out anisotropy, which can hold a collinear order against a small gain.", "The Curie–Weiss temperature is much rougher than an ordering temperature, and can have the wrong sign where couplings compete.", "A coupling's neighbours are the number of such pairs that an atom of its first site has, on average.", "With the same couplings, quantum spins S would have mean-field and Curie–Weiss temperatures (S + 1)/S times as large as these classical ones.", "The remaining notes are on the crystal's structure and ground state.", "r²SCAN+rVV10 can choose the wrong magnetic order, or give one to a crystal that really has none."], "caution": "Some of these results are doubtful; see the notes after them.", "values": {"neel_temperature_K": null, "mean_field_temperature_K": null, "curie_weiss_temperature_K": -29, "model_keeps_the_order": false, "magnon_bandwidth_meV": null, "mean_spins_with_what_they_induce_μB": {"Mo": 1.0}, "chief_couplings": [{"pair": "Mo–Mo", "distance_Å": 5.51, "neighbours": 2, "spins": "opposed", "J_meV": -4.96}, {"pair": "Mo–Mo", "distance_Å": 7.15, "neighbours": 4, "spins": "75% opposed", "J_meV": -0.13}, {"pair": "Mo–Mo", "distance_Å": 7.55, "neighbours": 4, "spins": "half opposed", "J_meV": 0.12}, {"pair": "Mo–Mo", "distance_Å": 8.15, "neighbours": 4, "spins": "25% opposed", "J_meV": 0.59}]}, "structure": {"origin_choice": 2, "cell": {"a": 5.512, "b": 14.066, "c": 24.296}, "sites": [["Cs", "16g", 0.125, 0.125, 0.4467], ["Cu", "8a", 0.125, 0.125, 0.125], ["Mo", "8b", 0.125, 0.125, 0.625], ["S", "32h", 0.1188, 0.2829, 0.9272]], "relaxed_in": "r²SCAN+rVV10", "starting_structure": "a calculated one, made by putting other elements into a structure from the Materials Project or the Crystallography Open Database and relaxing it with the learned potential PET-OMat"}, "ground_state": {"method": "r²SCAN+rVV10", "program": "dft", "energy_above_hull_meV_per_atom": 11, "magnetic_order": "antiferromagnetic"}, "notes_on_the_results": {"notes": ["They are fitted to E = −Σ J e·e over pairs of unit vectors, so a positive J favours parallel spins. There are 4 couplings, out to 8.1 Å, which take in those of longer bonds. The fit misses the energies by 0.06 meV per spin, where those energies span 11 meV per spin.", "All of one atom's couplings add up to: Mo +11.4 meV. In such a sum each counts as positive where it favours this order. In the model, parallel spins lie 9.5 meV per spin above this order, with the structure held.", "Cooled in UppASD, the model ends in a spiral or canted state, 0.32 meV per spin below this order. That gain is 5.3% of the cooled state's energy. In that state the Mo–Mo pairs at 8.15 Å that are opposed in this order have a mean cosine of +0.72, and the Mo–Mo pairs at 8.15 Å that are parallel in this order have a mean cosine of +0.76.", "In a classical Monte Carlo (UppASD) the cooled state orders at 20 K, against 46 K in mean field. Since that state isn't the collinear order that was calculated, neither of its temperatures is given as a value.", "The remaining notes are on the crystal's structure and ground state.", "Calculated moments can open a gap as narrow as this crystal's in one that is really a metal, as r²SCAN's do in TaSe₂, though a real gap may also be wider."]}, "run_times": {"this_property": ["r²SCAN+rVV10 single point, 11 runs (spin-polarised): from 10 s (16 atoms, 40 k-points) to 55 s (32 atoms, 24 k-points) on 16 vCPUs, summing to 5.8 min.", "UppASD, classical Heisenberg Monte Carlo temperature scan with the model's ground state (4 spins and 28 couplings per cell, supercells of some thousands of spins): 47 s on 16 vCPUs (Intel Xeon).", "Together these used 1.7 vCPU-hours."]}}